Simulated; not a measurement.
{"formula": "KH4F5", "space_group": "I4_1/a", "property": "Seebeck coefficient against doping and temperature", "of": {"carriers": "electrons"}, "method": {"name": "Boltzmann equation at a constant relaxation time, on HSE06's bands with spin–orbit coupling, as our own script fitted them to its levels and r²SCAN's", "program": "The DFT code and BoltzTraP2 26.3.1", "known_error": "In our only tests with gaps over 1 eV in r²SCAN, on three oxides and TiCoSb, whose gaps reach 2.2 eV, it fell short of all 14 measured coefficients, typically by a third."}, "notes": ["BoltzTraP2 interpolated the bands from 65 k-points that symmetry leaves distinct, and misses further points near the edges by about 3 meV.", "Each mass is that of one parabolic band with as many electrons and the same conductivity or Seebeck coefficient.", "The values without an axis are for grains of all orientations side by side.", "While one sign of carrier conducts, the coefficient depends on how the relaxation time changes with energy, and not on its length. The second set of values has scattering in proportion to the density of states, which in doped crystals missed measurements by more, nearly always falling short, and sometimes had the wrong sign.", "The highest power factor is sought among the dopings of 10¹⁷ to 10²¹ per cm³ that give the coefficient the carriers' own sign, and leave the Fermi level within 0.5 eV of the gap.", "Doping only moves the Fermi level in the static crystal's bands, which is crude at 10²¹ per cm³. Phonon drag and polarons are left out, and whether the crystal can be so doped or so heated isn't calculated.", "The remaining notes are on the crystal's structure and ground state.", "The gap of a halide in r²SCAN is typically 25 to 35% too narrow, by our tests."], "caution": "Some of these results are doubtful; see the notes after them.", "structure": {"origin_choice": 2, "cell": {"a": 6.215, "c": 12.791}, "sites": [["K", "4a", 0, 0.25, 0.125], ["H", "16f", 0.1218, 0.0961, 0.6885], ["F", "4b", 0, 0.25, 0.625], ["F", "16f", 0.2045, 0.4927, 0.2714]], "relaxed_in": "r²SCAN", "starting_structure": "a measured one from the Crystallography Open Database"}, "values": {"net_doping_per_cm3": [1e+18, 1e+19, 1e+20, 1e+21], "seebeck_coefficient_microvolt_per_K": {"300 K": [-434, -241, -85, null], "600 K": [-524, -328, -147, null], "900 K": [-577, -380, -191, null]}, "seebeck_coefficient_with_scattering_by_density_of_states_microvolt_per_K": {"300 K": [-386, -198, -59, null], "600 K": [-478, -283, -111, null], "900 K": [-530, -334, -150, null]}, "seebeck_coefficient_by_axis_microvolt_per_K": {"a": {"300 K": [-434, -241, -84, null], "600 K": [-524, -328, -147, null], "900 K": [-577, -379, -191, null]}, "c": {"300 K": [-434, -241, -85, null], "600 K": [-524, -328, -147, null], "900 K": [-577, -380, -191, null]}}, "conductivity_over_relaxation_time_1e18_per_ohm_m_s": {"300 K": [0.044, 0.44, 4.4, null], "600 K": [0.044, 0.44, 4.3, null], "900 K": [0.043, 0.43, 4.3, null]}, "conductivity_over_relaxation_time_by_axis_1e18_per_ohm_m_s": {"a": {"300 K": [0.044, 0.44, 4.4, null], "600 K": [0.044, 0.44, 4.3, null], "900 K": [0.043, 0.43, 4.3, null]}, "c": {"300 K": [0.044, 0.44, 4.3, null], "600 K": [0.044, 0.43, 4.3, null], "900 K": [0.043, 0.43, 4.3, null]}}, "fermi_level_above_the_conduction_band_bottom_eV": {"300 K": [-0.06, 0.0, 0.12, null], "600 K": [-0.19, -0.06, 0.1, null], "900 K": [-0.33, -0.14, 0.07, null]}, "conductivity_mass_in_electron_masses": {"300 K": [0.64, 0.64, 0.65, null], "600 K": [0.64, 0.64, 0.65, null], "900 K": [0.65, 0.65, 0.66, null]}, "seebeck_mass_in_electron_masses": {"300 K": [0.63, 0.63, 0.64, null], "600 K": [0.63, 0.63, 0.64, null], "900 K": [0.64, 0.64, 0.64, null]}, "highest_power_factor_over_relaxation_time_1e10_W_per_m_K2_s": {"300 K": 3.3, "600 K": 9.4, "900 K": 17}, "doping_at_that_power_factor_per_cm3": {"300 K": 5e+19, "600 K": 1e+20, "900 K": 2e+20}, "seebeck_coefficient_at_that_power_factor_microvolt_per_K": {"300 K": -128, "600 K": -131, "900 K": -134}, "gap_of_these_bands_eV": 9.94}, "ground_state": {"method": "r²SCAN", "program": "dft", "energy_above_hull_meV_per_atom": 0, "magnetic_order": "none"}, "notes_on_the_results": {"notes": ["The bands are r²SCAN's, corrected by a fit to HSE06's own levels at 61 k-points. Near the edges the fit misses a point that is left out of it by about 8 meV, on average.", "The bands have a gap of 9.94 eV, against a gap of 8.49 eV in r²SCAN with spin–orbit coupling.", "Within 0.3 eV of their bottom, the conduction bands have minima at Γ (one valley). Near the valence band's top the fit misses one of HSE06's own levels by 32 meV.", "A null Seebeck coefficient at one doping is where the Fermi level would lie over 0.5 eV beyond the gap, which wasn't calculated.", "The remaining notes are on the crystal's structure and ground state.", "Its volume ends 8% smaller than in the measured structure from which it began, which is beyond the usual error."]}, "run_times": {"this_property": ["r²SCAN+SOC single point with band energies, 5 runs (20 atoms, 36 k-points): from 7 s (bands at 5 k-points) to 16 s (bands at 56 k-points) on 16 vCPUs (AMD EPYC), summing to 49 s.", "Gaussian-process model of a hybrid's correction to the bands, 4 runs: 1 to 2 s each on 4 vCPUs (AMD EPYC), summing to 5 s.", "HSE06+SOC single point with band energies, 3 runs (20 atoms, 16 k-points, light settings): from 57 s to 76 s (both of those: bands at 17 k-points) on 16 vCPUs (AMD EPYC), summing to 3.4 min.", "BoltzTraP2, band interpolation and Boltzmann transport (20 atoms, 23 bands, 65 irreducible k-points): 7 s on 4 vCPUs (AMD EPYC).", "BoltzTraP2, band interpolation and search for valleys (20 atoms, 23 bands, 65 irreducible k-points): 4 s on 4 vCPUs (AMD EPYC).", "Together these used 69 vCPU-minutes."]}}